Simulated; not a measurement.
{"formula": "Rb3YBi2S6", "space_group": "C2/m", "property": "effective masses", "method": {"name": "r²SCAN+rVV10 without spin–orbit coupling or phonons, as the bare bands' conductivity masses, averaged over each edge's carriers at 300 K", "program": "The DFT code and BoltzTraP2 26.3.1", "known_error": "Without spin–orbit coupling, masses in compounds of Tl, Pb, Bi, Po or At can be far off, and in our tests on two lead chalcogenides were about four times the measured ones or more."}, "notes": ["A carrier's mass is the harmonic mean over directions.", "The distance to the next band is the least at one k-point, among the states within 0.1 eV of the edge.", "Spin–orbit coupling on its heavy atoms can change the masses markedly.", "Coordinates of k are in the reciprocal axes of the conventional cell.", "The remaining notes are on the crystal's structure and ground state.", "Without spin–orbit coupling, the gap in r²SCAN+rVV10 of a compound of Pb, Bi or Po can be far wider than the real one, as it is in PbTe and Bi₂Te₃.", "With spin–orbit coupling a gap in r²SCAN+rVV10 is usually too narrow, so it needn't be nearer the real one than the gap without."], "structure": {"cell": {"a": 7.126, "b": 12.341, "c": 7.976, "beta": 107.34}, "sites": [["Rb", "2a", 0, 0, 0], ["Rb", "4g", 0, 0.3304, 0], ["Y", "2d", 0, 0.5, 0.5], ["Bi", "4h", 0, 0.1664, 0.5], ["S", "4i", 0.2411, 0, 0.7001], ["S", "8j", 0.2291, 0.3372, 0.6989]], "relaxed_in": "r²SCAN+rVV10", "starting_structure": "a calculated one from the Alexandria database"}, "values": {"electron_mass_mₑ": 0.63, "electron_masses_by_direction_mₑ": {"along a": 0.42, "along b": 0.45, "normal to the ab plane": 6.3}, "electron_density_of_states_mass_mₑ": 0.94, "effective_density_of_conduction_states_at_300_K_per_cm3": 2.3e+19, "conduction_bottom_at": "zone-boundary point k = (0, 0, 0.5)", "distance_to_the_next_conduction_band_eV": 1.0, "hole_mass_mₑ": 1.2, "hole_masses_by_direction_mₑ": {"at 2° from a": 0.81, "along b": 0.84, "at 2° from the normal to the ab plane": 16}, "hole_density_of_states_mass_mₑ": 4.6, "effective_density_of_valence_states_at_300_K_per_cm3": 2.5e+20, "valence_top_at": "near k = (0.05, 0, −0.28)", "distance_to_the_next_valence_band_eV": 0.21}, "ground_state": {"method": "r²SCAN+rVV10", "program": "dft", "energy_above_hull_meV_per_atom": 0, "magnetic_order": "none"}, "notes_on_the_results": {"notes": ["The valence band comes within 0.02 eV of its top at the zone-boundary point k = (0, 0, 0.5) too."]}, "run_times": {"this_property": ["r²SCAN+rVV10 single point with band energies, 6 runs (12 atoms, 30 k-points): from 5 s (bands at 53 k-points) to 18 s (bands at 320 k-points) on 16 vCPUs (AMD EPYC), summing to 83 s.", "r²SCAN+rVV10 single point with band energies (12 atoms, 30 k-points, bands at 1 k-point): 11 s on 4 vCPUs (Intel Xeon).", "BoltzTraP2, band interpolation and Boltzmann transport (12 atoms, 3 bands, 719 irreducible k-points): 27 s on 4 vCPUs (AMD EPYC).", "Together these used 25 vCPU-minutes."]}}